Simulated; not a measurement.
{"material": "amorphous Ge₃₅Sb₃₁Se₂₅S₉", "nominal_atomic_percent": {"Ge": 35.0, "S": 9.0, "Sb": 31.0, "Se": 25.0}, "how_its_cells_were_made": "A learned potential (a NEP) cooled 6 melts of about 100 atoms (starting temperature 1200 K) at 0.7 K/ps, under 0.3 GPa, and another, PET-MAD, annealed them. VASP, in r²SCAN+rVV10 without spin, then relaxed each glass's atoms and volume at 0 K. The melts were cooled under a load, which was chosen to bring six trial glasses near their measured densities. So fast a quench leaves more disorder than a real glass has, and the composition may really crystallise or unmix.", "cell": "Number 1 of 6. One cell's values scatter about the glass's.", "atoms_in_the_cell": {"Ge": 34, "S": 9, "Sb": 30, "Se": 24}, "structure": {"method": "A learned potential's quench, last relaxed in r²SCAN+rVV10 by our DFT code.", "cubic_cell_side_angstrom": 13.91, "positions_angstrom": {"Ge": [[10.11, 11.97, 0.6], [5.15, 2.58, 2.83], [3.15, 5.22, 4.55], [3.02, 13.91, 6.34], [11.8, 8.45, 6.37], [4.61, 1.91, 6.62], [7.22, 5.4, 12.02], [13.38, 12.29, 7.16], [9.6, 1.68, 12.54], [10.47, 5.23, 8.89], [1.62, 4.11, 8.07], [1.39, 0.16, 4.49], [4.2, 10.7, 3.18], [5.06, 3.7, 5.0], [12.94, 10.21, 0.79], [0.36, 2.21, 7.21], [13.57, 2.02, 4.8], [9.99, 13.67, 4.28], [7.59, 11.98, 12.05], [5.36, 5.69, 7.93], [10.58, 1.49, 7.55], [2.37, 10.22, 13.9], [8.27, 1.22, 0.7], [8.0, 9.94, 5.09], [3.66, 6.86, 2.65], [6.67, 6.51, 9.9], [8.52, 2.65, 6.57], [6.83, 0.93, 7.17], [0.23, 8.58, 11.8], [8.76, 13.9, 10.96], [9.02, 3.82, 11.52], [10.61, 3.29, 3.17], [4.01, 3.59, 8.3], [12.64, 8.89, 8.67]], "S": [[4.44, 10.25, 0.83], [3.21, 5.4, 11.0], [0.99, 10.33, 1.81], [11.67, 0.51, 5.8], [3.31, 8.71, 3.89], [10.53, 4.39, 1.1], [8.76, 3.66, 9.28], [13.43, 7.26, 10.08], [8.31, 7.01, 13.13]], "Sb": [[5.15, 4.86, 13.62], [13.89, 11.23, 11.0], [12.59, 3.17, 0.47], [12.95, 6.36, 3.05], [5.61, 12.8, 13.72], [0.95, 4.4, 10.71], [2.8, 2.76, 1.53], [3.46, 8.77, 9.67], [7.17, 5.04, 6.03], [4.24, 3.06, 10.88], [10.43, 7.78, 2.48], [9.65, 7.28, 5.24], [5.18, 0.05, 3.66], [7.86, 12.71, 5.86], [6.42, 0.44, 9.74], [6.63, 11.43, 9.58], [2.6, 7.8, 12.81], [1.79, 6.37, 6.59], [10.74, 13.34, 9.28], [11.56, 4.9, 5.12], [5.93, 7.25, 1.24], [9.32, 11.25, 7.9], [4.36, 11.61, 6.56], [7.34, 12.71, 2.16], [4.28, 8.08, 6.97], [7.09, 3.63, 1.41], [3.79, 11.62, 9.33], [2.71, 13.81, 2.15], [10.12, 7.71, 11.62], [0.17, 8.19, 4.97]], "Se": [[12.58, 8.12, 13.62], [8.86, 10.3, 13.24], [11.32, 10.2, 10.14], [2.22, 11.99, 12.37], [11.35, 10.8, 6.07], [0.4, 11.94, 4.89], [1.46, 0.21, 8.18], [8.86, 7.38, 9.24], [11.77, 1.39, 2.24], [0.72, 10.18, 8.24], [1.89, 2.06, 11.41], [11.24, 10.4, 2.47], [8.69, 1.96, 4.16], [1.48, 3.76, 3.6], [7.54, 5.86, 2.78], [1.82, 6.54, 1.09], [6.24, 1.48, 13.27], [6.84, 8.95, 6.93], [12.36, 2.73, 8.62], [12.52, 12.1, 13.36], [11.07, 5.11, 11.44], [5.77, 8.52, 10.84], [6.66, 10.07, 3.02], [11.97, 1.62, 12.38]]}}, "density": {"method": "The volume that VASP's r²SCAN+rVV10 gave after the learned potential's quench.", "known_error": "It was about 4% under the measured density in 32 chalcogenide glasses and films.", "g_per_cm3": 5.13}, "thermal_conductivity": {"method": "Calculated by the harmonic theory of Allen and Feldman, in r²SCAN+rVV10 without spin, by our plane-wave PAW DFT code. That relaxed the cell's atoms again at its volume, to 0.003 eV/Å, and found its force constants by perturbation theory, at 300 eV and Γ. They were interpolated to 4×4×4 wavevectors. The long-ranged forces of the Born charges are left out in this cell, where the filled and empty levels at that k-point, which may be a defect's, lie within 0.5 eV, and the levels there are smeared by 0.05 eV. A mode's diffusivity sums its couplings to the others by the heat flux, and we gave that sum's delta function a Gaussian's standard deviation of 0.44 meV, which is four spacings of the lower half of the modes. The modes have Bose–Einstein statistics, and the structure is frozen at every temperature. Anharmonicity, the long free paths of sound waves, any electrons' heat and a film's interfaces are left out.", "known_error": "It usually reads low, and it failed its check on changes. For about 35 chalcogenide glasses and films at room temperature, it gave a median of about 0.75 of the measured value, and 0.6 to 1.15 for eight in ten. Most bulk selenides read about 0.7, as did Ge₂Sb₂Te₅, the best-measured film, while one laboratory's films and two Te-rich glasses mostly read high. It followed the changes among bulk Ge–Ga–Se glasses, but among like tellurides it did worse than assuming none. Other temperatures are unchecked, and many such glasses soften or crystallise below 600 K.", "cautions": ["Some of these results are doubtful; see the notes after them."], "at_300_k_w_per_m_k": 0.171, "along_x_y_and_z_at_300_k_w_per_m_k": [0.17, 0.171, 0.172], "by_temperature_w_per_m_k": {"100 K": 0.154, "150 K": 0.164, "200 K": 0.168, "250 K": 0.17, "300 K": 0.171, "400 K": 0.172, "500 K": 0.172, "600 K": 0.173}, "notes_on_the_results": {"cautions": ["In this cell, some interpolated modes away from Γ are imaginary, and are left out."]}}, "run_times": ["r²SCAN+rVV10 relaxation, perturbation theory and Allen–Feldman sums in our DFT code (97 atoms): 851 s on 16 vCPUs (AMD EPYC)."]}